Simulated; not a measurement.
{"formula": "Cu2AgAu9", "space_group": "P4/mmm", "property": "optical response and colour of a metal", "method": {"name": "r²SCAN", "program": "dft", "known_error": "In our tests on 21 metals, its reflectance near 633 nm missed the measured one by 4 percentage points in the median, but by 19 to 28 in copper, TiN and AuAl₂, and in an earlier test by 38 in VN."}, "notes": ["The spectrum is that of independent particles, without local fields or spin–orbit coupling. The free electrons' damping isn't calculated, but taken as 0.1 eV. The transitions between bands are smeared by 0.1 eV, and their lifetimes, which would smooth peaks and dips, are left out.", "A reflectance is a flat surface's at normal incidence, and the colour is that of its mirror reflection in daylight. They and ε are means over polarisations. The film is free-standing and has that mean ε, and the sunlight is AM1.5G. The sphere is far smaller than the wavelength, and a value for a range is a mean over photon energy.", "r²SCAN puts the filled d bands of Au too high, so any transitions from them begin too low, in a true metal by some tenths of an eV.", "The lowest plasmon is taken as the first energy at which ε₁ rises through zero with an ε₂ under 2, or under 5 if that zero is sharp."], "values": {"unscreened_plasma_energy_of_free_electrons_eV": 7.56, "least_unscreened_plasma_energy_over_polarisations_eV": 7.46, "polarisation_of_plasmon_and_onset": "none, as they are those of the mean ε", "lowest_plasmon_eV": null, "interband_onset_eV": null, "reflectance_percent": {"450 nm": 46, "550 nm": 57, "633 nm": 80, "650 nm": 84}, "permittivity_at_633_nm": {"ε1": -9.8, "ε2": 4.0}, "interband_ε2": {"0.5 eV": 74, "0.75 eV": 19, "1 eV": 7.6, "1.25 eV": 3.7, "1.5 eV": 1.9, "2 eV": 3.7, "3 eV": 8.1, "5 eV": 4.5}, "plasmonic_quality_−ε1/ε2_at_633_nm": 2.4, "colour_CIELAB": {"L*": 82, "a*": 10, "b*": 15, "C*": 18}, "sunlight_absorbed_by_an_opaque_piece_percent": 21, "daylight_through_a_10_nm_film_percent": 51, "width_of_hyperbolic_range_eV": 0.0, "absorption_of_a_small_sphere_in_water_um2_per_um3": {"400 to 700 nm": 31, "700 to 1350 nm": 0.88}, "mean_interband_ε2_from_800_to_2500_nm": 14}, "structure": {"cell": {"a": 4.046, "c": 12.135}, "sites": [["Cu", "2g", 0, 0, 0.3365], ["Ag", "1a", 0, 0, 0], ["Au", "1c", 0.5, 0.5, 0], ["Au", "2e", 0, 0.5, 0.5], ["Au", "2h", 0.5, 0.5, 0.3372], ["Au", "4i", 0, 0.5, 0.1744]], "relaxed_in": "r²SCAN", "starting_structure": "a calculated one from the Alexandria database"}, "ground_state": {"method": "r²SCAN", "program": "dft", "energy_above_hull_meV_per_atom": 14, "magnetic_order": "none"}, "notes_on_the_results": {"notes": ["The free electrons' plasma energy is 7.56 eV (7.6 across c and 7.5 along c). The mean ε₁ first rises through zero at 5.64 eV, but with an ε₂ of 4.3 that is too damped to count as a plasmon. With such a loss a zero counts only if its width is under a fifth of its energy, and this one's width is more than that energy. The mean ε has no plasmon up to 24 eV.", "Up to 8 eV, the mean ε₂ of the transitions between bands has a local peak of 8.4 at 3.3 eV. It is already over 1 at 0.3 eV, the lowest energy that is looked at, so no onset is given.", "The absorption of a small sphere of it in water has no strong, clear peak between 0.5 and 5 eV, but rises to 79 μm² per μm³ by 5 eV. The sphere's plasmon needs ε₁ near −3.5 and a small ε₂.", "From 5.63 eV to 5.69 eV, ε₁ is negative for one polarisation and positive for another. But to count as hyperbolic it has to be larger in size than ε₂ in both, and no such range is 0.05 eV wide. Within that stretch it comes nearest at 5.65 eV, where ε is 0.02 + 4.2i across c and −0.02 + 4.3i along c."]}, "run_times": {"this_property": ["r²SCAN single point with independent-particle optics (12 atoms, 288 k-points, 180 bands, k·p interpolation between the k-points): 4.6 min on 4 vCPUs (Intel Xeon)."]}}